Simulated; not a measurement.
{"formula": "ScSi", "space_group": "Cmcm", "property": "relaxed structure and formation energy", "method": {"name": "r²SCAN", "program": "dft", "known_error": "On alloys and other crystals with few anions or none in our tests, it missed measured formation enthalpies by 0.05 eV per atom and volumes by 1.5% on average. Its competing phases and elements may have used one too. Put on one zero, their energies agreed within 0.13 meV per atom in nine of ten, but about one magnetic run in fifty ended in another state."}, "notes": ["A learned potential took the relaxation's first steps, and DFT finished it. No distortion of lower symmetry was looked for, except any that an order of spins or orbitals brings, so the crystal may be unstable against one.", "The hull is built from a list of measured and predicted phases of these elements, in the same method. Most of those were relaxed by a learned potential and then loosely by DFT, which in a few left the potential's cell as it was.", "In our tests the cohesive energies of 22 transition metals missed by 0.4 eV per atom on average, and a compound carries its elements' errors in proportion.", "The states at the Fermi level are averaged over about 0.1 eV.", "A label such as Sc1 counts that element's sites, in the structure's order.", "A crystal with this formula and space group has been made, but this one began from another, predicted structure, and needn't have the same arrangement of atoms.", "The formation energy is relative to hcp Sc (ferromagnetic in r²SCAN, unlike the real metal; the moments lower that metal by about 40 meV per Sc atom) and diamond Si."], "structure": {"cell": {"a": 4.037, "b": 11.985, "c": 5.994}, "sites": [["Sc", "4c", 0, 0.0479, 0.25], ["Sc", "4c", 0, 0.7771, 0.25], ["Si", "8f", 0, 0.3996, 0.0491]], "relaxed_in": "r²SCAN", "before_relaxation": {"source": "a calculated one from the Alexandria database", "space_group": "Cmcm", "cell": {"a": 4.026, "b": 12.001, "c": 6.009}, "sites": [["Sc", "4c", 0, 0.0479, 0.25], ["Sc", "4c", 0, 0.7765, 0.25], ["Si", "8f", 0, 0.3993, 0.0491]]}}, "values": {"formation_energy_eV_per_atom": -0.834, "energy_above_hull_meV_per_atom": 36, "cohesive_energy_eV_per_atom": 5.18, "band_gap_eV": 0.0, "states_at_fermi_level_per_eV_per_atom": 0.49, "unenhanced_sommerfeld_coefficient_mJ_per_K2_per_mol_of_atoms": 1.16, "density_g_per_cm3": 3.35, "volume_Å3_per_atom": 18.13, "magnetic_order": "none", "dimensions_of_bonding": 3, "is_polar": false, "nearest_neighbours_Å": {"Si–Si": 2.41, "Sc–Si": 2.77}, "neighbours": {"Sc1": "8 Si (4 at 2.77 and 4 at 2.95 Å) and 7 Sc at 3.21 to 3.66 Å", "Sc2": "6 Si at 2.77 Å and 9 Sc at 3.25 to 3.67 Å", "Si": "2 Si at 2.41 and 2.48 Å (104° apart) and 7 Sc (5 at 2.77 and 2 at 2.95 Å)"}, "lowest_mixture_of_other_formulas": [{"formula": "Sc11Si10", "space_group": "I4/mmm", "share_of_atoms": 0.656, "formation_energy_eV_per_atom": -0.807, "structure_is_by_analogy": true}, {"formula": "Sc5Si6", "space_group": "Cmmm", "share_of_atoms": 0.344, "formation_energy_eV_per_atom": -0.761, "structure_is_from": "Alexandria"}], "energy_above_that_mixture_meV_per_atom": -42}, "measured": ["Measured on ScSi (CrB type, Cmcm): density 3.36 g/cm³."], "notes_on_the_results": {"notes": ["The crystal lies 36 meV per atom above another structure of this formula, one from the Materials Project in space group Cmcm too but with its atoms arranged differently. That structure has a formation energy of −0.870 eV per atom and 18.1 Å³ per atom, and is listed with 4 atoms in its primitive cell. On its own mesh of k-points, that structure's gap is zero in r²SCAN.", "No lower state came from starting with parallel or opposed spins."]}, "run_times": {"relaxation_and_ground_state": ["The learned potential PET-MAD, first guess at the structure, which DFT may not use (8 atoms): 12 s on 4 vCPUs (AMD EPYC).", "r²SCAN single point, 10 runs (8 atoms): from 8 s (216 k-points, light settings) to 21 s (216 k-points, spin-polarised, light settings) on 4 vCPUs (AMD EPYC), summing to 2.4 min.", "r²SCAN single point, 2 runs (16 atoms, 120 k-points, spin-polarised, light settings): 9 to 13 s each on 16 vCPUs (AMD EPYC).", "r²SCAN relaxation, 2 runs (8 atoms): 8 s (270 k-points, 5 steps) and 9 s (672 k-points, 3 steps) on 16 vCPUs (AMD EPYC).", "r²SCAN single point with band energies (8 atoms, 320 k-points, bands at 261 k-points): 13 s on 16 vCPUs (AMD EPYC).", "Together these used 24 vCPU-minutes."]}}